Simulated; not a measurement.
{"formula": "AuAsO4", "space_group": "C2/c", "property": "Bader charges", "method": {"name": "r²SCAN, with Bader's analysis of the density", "program": "our DFT code", "known_error": "In our tests on over 100 crystals, our DFT code's and VASP's mean charges of an element differed by 0.01 e in the median, and by about 0.3 e at most, in perchlorates, where our DFT code's match a calculation with all the electrons."}, "notes": ["A Bader charge is not an oxidation state: in a salt it's usually smaller, and in an alloy it also counts how the atoms share the space.", "Our own script averages the atoms' charges, and gives any maximum of the density on a bond between two like atoms of a non-metal or metalloid to those atoms.", "The values leave out spin–orbit coupling.", "The remaining notes are on the crystal's structure and ground state.", "In our tests on compounds of Rh, Ir, Pd, Pt or Au with oxygen or a halogen, the gap in r²SCAN was typically 30 to 50% narrower than HSE06's, which may itself be too wide."], "structure": {"cell": {"a": 8.029, "b": 5.881, "c": 7.849, "beta": 96.34}, "sites": [["Au", "4c", 0.25, 0.25, 0], ["As", "4e", 0, 0.0658, 0.25], ["O", "8f", 0.0212, 0.229, 0.0742], ["O", "8f", 0.1808, 0.086, 0.7826]], "relaxed_in": "r²SCAN", "starting_structure": "a calculated one from the Materials Project"}, "values": {"mean_charges_e": {"Au": 1.34, "As": 2.8, "O": -1.03}, "mean_basin_volumes_Å3": {"Au": 19.5, "As": 7.6, "O": 15.7}}, "ground_state": {"method": "r²SCAN", "program": "our DFT code", "energy_above_hull_meV_per_atom": 0, "magnetic_order": "none"}, "notes_on_the_results": {"notes": ["The basins leave out 2% of the cell, where the density is under 0.001 electrons per bohr³."]}, "run_times": {"this_property": ["Our DFT code, r²SCAN single point with Bader charges (12 atoms, 240 k-points): 28 s on 4 vCPUs (AMD EPYC)."]}}